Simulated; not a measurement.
{"formula": "CaZnSb2", "space_group": "I4/mmm", "property": "orbital make-up of the electronic states", "method": {"name": "r²SCAN+rVV10, with Löwdin's projections of the states", "program": "our DFT code", "known_error": "In our tests on 61 crystals, our DFT code and VASP agreed within 0.05 eV on a centre and 1 point on a share nine times in ten, but another choice of orbitals often changes a share by 10 to 60% of itself, and typically moves a centre by 0.1 eV, or by 0.3 for an early metal's d and 0.7 for a metal's p."}, "notes": ["Our DFT code projects the states on free atoms' orbitals, made orthogonal by Löwdin's method, and our own script averages over energy, so counts and shares are approximate.", "A shell's centre is the mean energy of the middle 80% of its filled states, over all its element's atoms, and its marks are the means around their 10% and 90% points. Its count includes its share of the bonds, so a formally empty shell has one too.", "In our tests against measurement (in arXiv:1505.05245 and arXiv:2007.11150), r²SCAN put the d states of Zn and Cd 1.6 to 3.2 eV too high.", "Energies are from the Fermi level, and states are counted down to −17 eV. A shell may have gaps between its marks, so its centre is a mean and needn't be a level. Weight in a distant band can pull a mark far out, and the centre too.", "Densities of states are of both spins, and are converged to about 5%, except beside narrow peaks and in dips. Those at the Fermi level are averaged over about 0.1 eV, so beside a steep edge they take in its tail.", "The rest of the states lies in shells that aren't named, such as most elements' outer s, or in no orbital, as between the atoms. Most metals' empty p shells aren't projected on, so their neighbours' counts and shares take in part of that weight.", "The empty d shell of Ca is projected on for the shares, and not for the counts.", "The d shell of Ca is wide enough to take in part of the neighbours' states, so its weight at the Fermi level can be too high.", "These states are calculated without spin–orbit coupling, which would split Sb 5p."], "values": {"filled_shells": {"Zn 3d": {"electrons_per_atom": 10.0, "centre_eV": -8.01, "lower_mark_eV": -8.2, "upper_mark_eV": -7.8}, "Sb 5s": {"electrons_per_atom": 1.8, "centre_eV": -9.42, "lower_mark_eV": -11.2, "upper_mark_eV": -4.7}, "Sb 5p": {"electrons_per_atom": 4.2, "centre_eV": -2.84, "lower_mark_eV": -6.1, "upper_mark_eV": -0.9}}, "states_at_the_fermi_level_per_eV_per_atom": 0.13, "mean_states_per_eV_per_atom_in_ranges_from_the_fermi_level": {"−1.5 to 0 eV": 0.37, "−0.3 to 0 eV": 0.15, "0 to 0.3 eV": 0.081, "0 to 1.5 eV": 0.23}, "shares_at_the_fermi_level_percent": {"Sb 5p": 61, "Ca 3d": 25, "Sb 5s": 4, "the rest": 9}, "states_at_the_fermi_level_per_eV_per_atom_of_its_element": {"Ca 3d": 0.14, "Zn 3d": 0.002, "Sb 5s": 0.011, "Sb 5p": 0.16}}, "structure": {"cell": {"a": 4.295, "c": 21.971}, "sites": [["Ca", "4e", 0, 0, 0.1137], ["Zn", "4d", 0, 0.5, 0.25], ["Sb", "4c", 0, 0.5, 0], ["Sb", "4e", 0, 0, 0.328]], "relaxed_in": "r²SCAN+rVV10", "starting_structure": "a calculated one, made by putting other elements into a structure from the Materials Project or the Crystallography Open Database and relaxing it with the learned potential PET-OMat"}, "ground_state": {"method": "r²SCAN+rVV10", "program": "our DFT code", "energy_above_hull_meV_per_atom": 22, "magnetic_order": "none"}, "notes_on_the_results": {"notes": ["Within 1.5 eV of the Fermi level the density of states, per eV and atom and averaged over about 0.1 eV, is highest (0.68) at the lower end of that range. Within 1.5 eV of the Fermi level it is lowest (0.075) at +0.05 eV."]}, "run_times": {"this_property": ["Our DFT code, r²SCAN+rVV10 single point with density of states, 2 runs (8 atoms, 9×9×9 k-mesh, 16×16×16 k-mesh for the density of states): 18 to 23 s each on 16 vCPUs (AMD EPYC).", "Of these, the runs added for the analysis of the shells (methods run: r²SCAN+rVV10) used 4.8 vCPU-minutes.", "Of these, the runs added for the analysis of the Fermi level (methods run: r²SCAN+rVV10) used 6.1 vCPU-minutes.", "A calculation may also rest on runs that weren't added for it."]}}